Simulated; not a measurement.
{"formula": "TaVSn", "space_group": "Cmcm", "property": "Bader charges", "method": {"name": "r²SCAN, with Bader's analysis of the density", "program": "our DFT code", "known_error": "In our tests on over 100 crystals, our DFT code's and VASP's mean charges of an element differed by 0.01 e in the median, and by about 0.3 e at most, in perchlorates, where our DFT code's match a calculation with all the electrons."}, "notes": ["A Bader charge is not an oxidation state: in a salt it's usually smaller, and in an alloy it also counts how the atoms share the space.", "Our own script averages the atoms' charges, and gives any maximum of the density on a bond between two like atoms of a non-metal or metalloid to those atoms.", "Electrons between the atoms, as in an electride, count as an atom's unless the density has a maximum there.", "The values leave out spin–orbit coupling.", "The remaining notes are on the crystal's structure and ground state.", "r²SCAN puts grey tin, the reference for Sn, about 0.1 eV per atom too far below white tin, the metal (against the real difference in Mehl et al., arXiv:2010.07168). So a metal's formation energy can be about 0.1 eV too high for each Sn atom, as our fit to measured intermetallics also finds, with a wide scatter. That changes its energy above the hull only where elemental Sn is a competing phase.", "r²SCAN can give a metal moments that are too large, or that the real one lacks, and can choose the wrong order.", "r²SCAN's large moments on V made several metals' volumes over 5% too large in our tests."], "caution": "The crystal's structure or ground state is in some doubt; see the notes after the results.", "values": {"mean_charges_e": {"Ta": 0.15, "V": 0.58, "Sn": -0.73}, "mean_basin_volumes_Å3": {"Ta": 18.1, "V": 13.0, "Sn": 22.1}}, "structure": {"cell": {"a": 3.482, "b": 13.645, "c": 4.481}, "sites": [["Ta", "4c", 0, 0.2379, 0.25], ["V", "4c", 0, 0.5754, 0.25], ["Sn", "4c", 0, 0.9081, 0.25]], "relaxed_in": "r²SCAN", "starting_structure": "a calculated one from the Alexandria database"}, "ground_state": {"method": "r²SCAN", "program": "our DFT code", "energy_above_hull_meV_per_atom": 79, "magnetic_order": "antiferromagnetic"}, "notes_on_the_results": {"notes": ["The remaining notes are on the crystal's structure and ground state.", "In its magnetic order, a distortion strains the crystal by up to 0.2%, which is averaged out in the structure that is given."]}, "run_times": {"this_property": ["Our DFT code, r²SCAN single point with Bader charges (12 atoms, 420 k-points, spin-polarised): 91 s on 16 vCPUs (Intel Xeon)."]}}